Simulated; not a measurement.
{"formula": "Rb2KThF8", "space_group": "I-4m2", "property": "magnetocrystalline anisotropy and orbital moments", "method": {"name": "r²SCAN with spin–orbit coupling, by second variation with a local stand-in for r²SCAN's exchange–correlation kernel in the spins' response", "program": "dft", "known_error": "On insulators with first-row d³ or high-spin d⁵ ions in our tests, it missed the measured anisotropy by up to 0.35 meV per magnetic atom."}, "notes": ["These values belong to the calculated collinear order, which may well not be the real one, and another order would have others.", "The finest k-mesh has 1,728 points, with 134 empty bands and a smearing of 0.1 eV.", "The remaining notes are on the crystal's structure and ground state.", "By the formula's charges, its anions' p bands have holes, which r²SCAN tends to spread too far. A real crystal would probably trap those, on single anions or between two, and so have a wider gap.", "r²SCAN can choose the wrong magnetic order, or give one to a crystal that really has none."], "caution": "Some of these results are doubtful; see the notes after them.", "structure": {"cell": {"a": 6.288, "c": 11.934}, "sites": [["Rb", "2a", 0, 0, 0], ["Rb", "2c", 0, 0.5, 0.25], ["K", "2b", 0, 0, 0.5], ["Th", "2d", 0, 0.5, 0.75], ["F", "16j", 0.2113, 0.2797, 0.6387]], "relaxed_in": "r²SCAN", "starting_structure": "a calculated one from the Alexandria database"}, "values": {"anisotropy_constant_MJ_per_m3": null}, "ground_state": {"method": "r²SCAN", "program": "dft", "energy_above_hull_meV_per_atom": 74, "magnetic_order": "ferromagnetic", "kind_of_order_is_decided_in_this_method": false}, "notes_on_the_results": {"notes": ["None of the figures below is given as a value, since r²SCAN loses the gap that the crystal has in its ground state.", "Spin–orbit coupling is added to the collinear state by second variation. In r²SCAN the spin moments within atomic spheres are F 0.13 μB.", "The easy axis comes out as c. Spins at right angles to it, along a, cost 0.090 meV per magnetic atom more, so K = 0.49 MJ/m³, to within about 0.22 from the k-points and their smearing.", "Orbital moments within atomic spheres, in second variation, with the spins along c and then along a, and positive where parallel to the atom's spin: Th −0.009 and −0.008; F 0.002 and 0.010 μB.", "The remaining notes are on the crystal's structure and ground state.", "The magnetic order is undecided, since a rougher run with opposed spins, which are slight within the atomic spheres, ended near or below parallel spins and wasn't followed up."]}, "run_times": {"this_property": ["r²SCAN single point with force-theorem magnetic anisotropy, 2 runs (12 atoms, 6×6×6 k-mesh, spin-polarised): 68 s and 3.6 min (12×12×12 k-mesh for the non-self-consistent bands) on 16 vCPUs (Intel Xeon).", "pymatgen, Ewald sums of magnetic dipoles: 1 s on 4 vCPUs (Intel Xeon).", "Together these used 76 vCPU-minutes."]}}